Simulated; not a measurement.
{"formula": "Ca4Si2O7F2", "space_group": "P2_1/c", "property": "point defect", "of": {"defect": "O vacancy", "site": ["O", "4e", 0.3024, 0.5447, 0.8374]}, "method": {"name": "DD-RSH-CAM supercell at one k-point, with the atoms held where r²SCAN left them after a search in PBEsol, and corrected for its size", "program": "VASP 6.6.1, with our DFT code for the band gap and the permittivities, and pydefect 0.10.1 for the correction", "known_error": "Seven anion vacancies' levels were 0.2 eV from measured ones on average."}, "notes": ["Only the nearest neighbours are listed, so longer bonds may be left out.", "In our tests on nine oxides of Zn, Cd or main-group metals, DD-RSH-CAM's gap was always wider than the measured one, by 0.7 eV on average. So this gap may be too wide, and levels may lie nearer one edge or both than is given.", "The remaining notes are on the crystal's structure and ground state.", "The gap in r²SCAN is typically 20 to 30% too narrow, by our tests."], "caution": "Some of these results are doubtful; see the notes after them.", "structure": {"cell": {"a": 7.524, "b": 10.527, "c": 10.88, "beta": 109.5}, "sites": [["Ca", "4e", 0.0296, 0.0847, 0.3159], ["Ca", "4e", 0.1639, 0.6326, 0.586], ["Ca", "4e", 0.3298, 0.1351, 0.9239], ["Ca", "4e", 0.4703, 0.5964, 0.2007], ["Si", "4e", 0.227, 0.194, 0.6326], ["Si", "4e", 0.3477, 0.6918, 0.8778], ["O", "4e", 0.0887, 0.2358, 0.4904], ["O", "4e", 0.2184, 0.0467, 0.67], ["O", "4e", 0.2291, 0.2187, 0.2559], ["O", "4e", 0.2209, 0.7195, 0.2599], ["O", "4e", 0.3024, 0.5447, 0.8374], ["O", "4e", 0.3612, 0.7324, 0.0242], ["O", "4e", 0.4363, 0.2292, 0.6209], ["F", "4e", 0.0748, -0.0005, 0.8968], ["F", "4e", 0.4274, 0.505, 0.6003]], "relaxed_in": "r²SCAN", "starting_structure": "a measured one from the Crystallography Open Database"}, "values": {"host_band_gap_eV": 8.92, "stable_charges": null, "transition_levels": [{"charges": "+2/0", "above_valence_band_eV": 5.78, "below_conduction_band_eV": 3.14}]}, "ground_state": {"method": "r²SCAN", "program": "our DFT code", "energy_above_hull_meV_per_atom": 0, "magnetic_order": "none"}, "notes_on_the_results": {"notes": ["Charges from +2 to 0 were calculated, in a supercell of 120 atoms whose images lie 11.0 Å apart. There, at one mean-value k-point, away from Γ, VASP relaxed about 14 defect structures with PBEsol, and then, with r²SCAN, the best at each charge that the defect held. A relaxation stops, often at its first step in the second functional, once it is predicted to gain under 4 meV more in the first or 8 meV in the second, and that gain is counted. One that runs out of steps may have up to 50 meV left. The size correction (after Kumagai and Oba) uses a static permittivity of 7.8 to 9.0 by axis. Of three sites it is on the one that is lowest at a charge of +2, by 0.39 and 0.55 eV in PBEsol. Its other charges were started only there, and on another site its levels may differ. Of the seven sites that O has, only three were calculated.", "VASP then ran DD-RSH-CAM on three of the defect's structures and on the perfect cell, with the atoms held. Those are the states that were stable in r²SCAN or might become so, and the hybrid hasn't tested any other charge. The valence-band top is the perfect cell's highest level, moved by r²SCAN's step from its k-point to the true top, and the gap of 8.9 eV is DD-RSH-CAM's by our DFT code. DD-RSH-CAM's share of exact exchange falls from 100% at short range to 38% at long range, which is the inverse of the crystal's electronic permittivity, and is half way between at 0.3 Å.", "The level (+2/0) lies 5.78 eV above the valence-band top and 3.14 eV below the conduction-band bottom. It takes more than one electron at once (negative U), and there the charge +1 lies 0.78 eV higher.", "Counting from the valence-band top, the study from r²SCAN's energies, in HSE06's gap of 6.5 eV, has (+2/0) at 3.93 eV. That puts (+2/0) 2.52 eV below HSE06's conduction-band bottom.", "At a charge of +2, one O atom nearby moves 2.1 Å, to lie between two empty sites, and then has 1 Si at 1.59 Å and 2 Ca at 2.33 to 2.37 Å, while 2 other O atoms move 2.0 to 2.1 Å towards the site. At a charge of 0, its nearest Si (at first 1.61 Å away) moves about 0.2 Å inwards.", "At a charge of 0, DD-RSH-CAM leaves a force of 1.0 eV/Å, net of any in the perfect cell, on an atom, so that state might gain up to some tenths of an eV by relaxing.", "No run was made at a negative charge, since the search stops where PBEsol shows no level of the defect's own for more electrons, so such a state isn't ruled out.", "At +2 the search also started with the cation that has lost its O bonded to another anion nearby. The sites were compared without such starts, which only the reported one had. Where that left a charge with several likely forms, r²SCAN relaxed each, and chose among them. A lower form that none of the starts leads to isn't ruled out.", "Separate calculations, on this crystal or similar ones, suggest that, at a charge of +2, the vacancy may have a lower structure than this search found, in which an atom of another element has left its own site for the empty one. So the values that this is estimated to change most aren't given, and others may be off by some tenths of an eV. The other values and notes are for the structures that were found, which may persist behind a barrier that wasn't calculated."]}, "run_times": {"this_property": ["Our DFT code, r²SCAN DFPT permittivity and Born charges with their ground state (60 atoms, 20 k-points, further k-points of its own for the field's response): 63 s on 16 vCPUs (AMD EPYC).", "Our DFT code, RPA@r²SCAN dielectric matrix at one q-point with its ground state (60 atoms, 1 k-point, 3,388 empty bands, 100 eV screening cutoff): 3.4 min on 16 vCPUs (AMD EPYC).", "Our DFT code, DD-RSH-CAM single point (60 atoms, 6 k-points): 2.7 min on 32 vCPUs (AMD EPYC).", "Our DFT code, DD-RSH-CAM's screened stand-in single point with band energies (60 atoms, 6 k-points, bands at 1 k-point): 3.6 min on 32 vCPUs (AMD EPYC).", "Our DFT code, r²SCAN single point (60 atoms, 20 k-points): 13 s on 16 vCPUs (AMD EPYC).", "Our DFT code, HSE06 single point with band energies (60 atoms, 6 k-points, bands at 1 k-point): 3.2 min on 32 vCPUs (AMD EPYC).", "Our DFT code, r²SCAN single point with band energies (60 atoms, 24 k-points, bands at 4 k-points): 23 s on 16 vCPUs (AMD EPYC).", "Our DFT code, r²SCAN DFPT Γ-point phonons, permittivity and Born charges with their ground state (60 atoms, 20 k-points, further k-points of its own for the field's response): 6.3 min on 16 vCPUs (AMD EPYC).", "pydefect, finite-size charge corrections, 17 runs: 2 to 4 s each on 4 vCPUs (AMD EPYC), summing to 51 s.", "Its runs, timed or not, include those on the perfect crystal, and the semilocal search for the defect's structures."]}}